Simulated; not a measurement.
{"formula": "Tl2NiInF6", "space_group": "Fm-3m", "property": "Bader charges", "method": {"name": "r²SCAN+U (U = 2.4 eV on Ni), with Bader's analysis of the density", "program": "our DFT code", "known_error": "In our tests on over 100 crystals, our DFT code's and VASP's mean charges of an element differed by 0.01 e in the median, and by about 0.3 e at most, in perchlorates, where our DFT code's match a calculation with all the electrons."}, "notes": ["A Bader charge is not an oxidation state: in a salt it's usually smaller, and in an alloy it also counts how the atoms share the space.", "Our own script averages the atoms' charges, and gives any maximum of the density on a bond between two like atoms of a non-metal or metalloid to those atoms.", "The values leave out spin–orbit coupling.", "The remaining notes are on the crystal's structure and ground state.", "In our tests on five chlorides and bromides, the gap in r²SCAN with a U was up to 1.5 eV too narrow. We have tested no fluoride, whose gap may be several eV too narrow.", "r²SCAN+U can choose the wrong magnetic order, or give one to a crystal that really has none."], "caution": "The crystal's structure or ground state is in some doubt; see the notes after the results.", "values": {"mean_charges_e": {"Tl": 0.85, "Ni": 1.44, "In": 1.7, "F": -0.81}, "mean_basin_volumes_Å3": {"Tl": 26.5, "Ni": 8.8, "In": 14.6, "F": 13.4}}, "structure": {"cell": {"a": 8.562}, "sites": [["Tl", "8c", 0.25, 0.25, 0.25], ["Ni", "4a", 0, 0, 0], ["In", "4b", 0.5, 0.5, 0.5], ["F", "24e", 0.2362, 0, 0]], "relaxed_in": "r²SCAN+U (U = 2.4 eV on Ni)", "starting_structure": "a calculated one from the Alexandria database"}, "ground_state": {"method": "r²SCAN+U", "program": "our DFT code", "energy_above_hull_meV_per_atom": 129, "magnetic_order": "ferromagnetic"}, "notes_on_the_results": {"notes": ["The remaining notes are on the crystal's structure and ground state.", "The lowest calculated mixture of competing phases rests on the fitted energy of Ni, with which that metal's compounds are usually off by 0.1 eV for each of its atoms, and seldom by over 0.3. Alloys and other metal-rich compounds of Ni are left out in r²SCAN+U, and one of them might lower the mixture."]}, "run_times": {"this_property": ["Our DFT code, r²SCAN+U single point with Bader charges (10 atoms, 6×6×6 k-mesh, spin-polarised): 11 s on 4 vCPUs (AMD EPYC)."]}}